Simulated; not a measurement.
{"material": "amorphous SiO₂/largely crystalline HfO₂ with an oxide layer of 75% Nb and 25% Sn", "family": "dipole layers between amorphous silica and largely crystalline hafnia", "design": {"dopant": "Nb", "codopant": "Sn", "share": 25}, "added_cations_1e14_per_cm2": {"Nb": 5.44, "Sn": 1.81}, "method": "Learned potentials made this structure. NEP89 quenched the two films, and PET-MAD relaxed them, and then, with every mass set to 25 u, melted the middle of the stack at 5000 K, held it at 3200 K for 4.5 ps, cooled it to 1400 K in 9 ps and then to 100 K, and relaxed it. r²SCAN at 500 eV (PAW, Γ point, dipole correction) then relaxed it for up to 12 steps, towards 0.12 eV/Å. Atoms tagged 0 stayed where the potentials put them, and those tagged 2 moved as one body. The undoped stacks' and crystalline oxides' values were calculated beforehand in the DFT code, with the same PAW files. A threshold shift is the vacuum step of a blank, which is the same stack with a layer of HfO₂, less this stack's.", "check_against_measurements": "This method missed its check: for six elements, differences between mean shifts were 0.32 V off, where 0.25 was allowed and predicting no change gives 0.44. That supports a large change's direction, and not its size. The other quantities are unchecked. No measured shift was compared for Nb. No measured shift was compared for Sn.", "limits": "There is no silicon channel, gate metal or fixed charge, and the layer was put at the interface by hand. The potentials have no explicit long-range electrostatics. PET-MAD's energies favour large dipoles more than r²SCAN's do, so it probably exaggerates differences between layers. The slab's free faces can set its gap. The melt's height is fixed by an assumed volume for each oxide, which the added thickness mostly repeats.", "note": "This is one small glass. Its step scatters from glass to glass by 0.6 to 1.2 V, depending on the layer, so only the mean of many is a prediction. A state's shares are as the DFT code divides it among the atoms, and another division would give other shares.", "zero_of_the_shifts": "The blank only adds HfO₂ to HfO₂, which should shift nothing, yet its vacuum step lies 0.26 ± 0.05 V from that of the stack with no layer, for an unknown cause. So the zero of these shifts is unsure by about that much, and those from the blank were mostly more negative than the measured ones. This layer's mean shift is negative from the blank and positive from the stack with no layer, so the calculation doesn't show which way it moves a threshold.", "threshold_shift_of_all_cells_V": {"mean": -0.261, "standard_error": 0.077, "cells": 123, "mean_from_the_stack_with_no_layer": 0.012}, "r2SCAN": {"vacuum_step_hafnia_less_silica_eV": 1.181, "slab_gap_eV": 2.371, "highest_filled_state_shares": {"O": 0.94, "Si": 0.0, "Hf": 0.05, "Nb": 0.0, "Sn": 0.0}, "lowest_empty_state_shares": {"O": 0.52, "Si": 0.03, "Hf": 0.03, "Nb": 0.11, "Sn": 0.32}, "threshold_shift_V": -2.47, "largest_force_left_eV_per_angstrom": 0.061, "dopants": {"Nb": {"effective_coordination_number": 4.58, "oxygen_bond_angstrom": 1.907, "share_of_its_oxygens_on_Si": 0.07, "share_of_its_oxygens_on_Hf": 0.7}, "Sn": {"effective_coordination_number": 4.81, "oxygen_bond_angstrom": 2.009, "share_of_its_oxygens_on_Si": 0.11, "share_of_its_oxygens_on_Hf": 0.44}}, "Si_O_Si_bridges": 47, "oxygens_on_one_Si": 2, "O_O_bonds": 0}, "structure_from_the_learned_potentials": {"cell_angstrom": [10.5, 10.5, 30.0], "elements": "O O O Si O Si Si Si Si O O O Si O O Si O O Si O Si O O Si O Si O Si O Si O O O O O Si O O Si O Si O O O O O O Si O O O O O O O Si O Si Si Si Si O Si O O O O O Si O O O O Hf O Hf Hf O O O O O O O O O Hf Hf O O O Hf O Hf O O O O Hf O Hf O O O Hf O Hf Hf O O O O Hf Hf Hf O Hf Hf O Hf O O O Hf Hf Hf O O O Hf O Hf O O O O O O O O Hf O O O O O Nb Nb O O Nb Nb O O O O O O O O O O O O Sn O Nb Sn O O Nb", "tags": "101001111001011111000011000010001111110101010010000100011110101101010100221221221222211121211122222122112111212212211112111122121221112121111222111111111111111111111111111", "positions_angstrom": [[2.698, 5.278, 10.494], [8.64, 5.703, 7.724], [2.352, 9.797, 9.332], [5.654, 4.928, 6.914], [6.681, 10.021, 9.024], [6.011, 0.952, 9.271], [0.413, 3.921, 12.07], [4.058, 4.773, 11.343], [1.527, 4.768, 9.426], [6.353, 4.644, 8.361], [8.553, 8.902, 7.606], [0.868, 2.439, 12.464], [1.719, 0.686, 8.705], [1.546, 4.246, 15.791], [7.822, 6.24, 12.098], [9.187, 10.271, 11.646], [4.609, 0.805, 10.084], [0.275, 10.473, 11.98], [2.967, 1.622, 6.136], [2.766, 3.223, 5.825], [8.082, 9.222, 9.103], [2.188, 3.916, 8.194], [7.864, 7.837, 9.949], [1.347, 1.145, 11.637], [8.873, 7.211, 5.577], [7.969, 4.474, 8.571], [9.904, 9.843, 5.565], [2.728, 4.519, 6.779], [1.344, 4.976, 12.87], [0.227, 0.651, 6.106], [0.451, 7.987, 6.947], [4.494, 1.259, 5.643], [9.42, 4.229, 12.506], [9.09, 10.13, 10.016], [8.311, 4.563, 10.12], [3.233, 8.475, 9.339], [1.324, 1.493, 10.036], [6.023, 8.08, 11.753], [8.563, 2.838, 6.183], [2.917, 0.908, 12.022], [8.208, 5.837, 6.153], [6.956, 1.9, 10.184], [2.876, 1.287, 7.73], [5.618, 1.39, 12.406], [8.455, 3.114, 7.797], [5.592, 3.574, 6.049], [6.259, 5.664, 18.552], [9.53, 8.482, 6.393], [0.432, 0.506, 7.722], [6.58, 5.996, 6.106], [1.726, 0.815, 5.444], [3.305, 7.807, 10.96], [4.114, 5.325, 7.04], [0.811, 6.047, 8.733], [7.326, 1.817, 5.768], [7.634, 7.75, 11.568], [9.86, 1.754, 16.5], [4.288, 1.577, 11.48], [4.978, 7.437, 10.725], [1.43, 6.865, 7.481], [7.035, 1.97, 11.813], [1.761, 5.754, 6.33], [8.105, 4.696, 11.716], [0.514, 4.051, 10.437], [8.563, 4.352, 5.498], [4.158, 3.188, 11.151], [5.712, 1.647, 7.882], [4.857, 8.244, 9.305], [5.797, 2.002, 6.311], [8.525, 8.909, 12.276], [2.737, 7.598, 8.111], [9.898, 2.016, 5.802], [8.201, 3.121, 22.743], [9.675, 10.12, 24.127], [10.303, 9.819, 15.238], [9.677, 3.12, 24.127], [1.838, 8.37, 23.024], [4.07, 6.966, 18.444], [0.471, 4.868, 24.495], [2.951, 6.62, 22.74], [0.516, 7.353, 11.491], [5.672, 6.622, 22.546], [8.53, 1.371, 24.556], [3.279, 4.87, 24.554], [8.199, 6.623, 22.744], [7.452, 6.493, 15.991], [8.116, 1.493, 19.516], [0.399, 3.328, 17.123], [0.47, 8.37, 24.498], [3.457, 2.71, 14.274], [5.671, 10.12, 22.546], [5.37, 10.057, 20.436], [6.86, 4.96, 20.872], [0.184, 6.584, 20.473], [0.424, 3.119, 22.539], [5.719, 1.369, 24.503], [2.953, 3.12, 22.739], [8.53, 8.372, 24.556], [4.425, 3.119, 24.13], [1.423, 3.001, 18.793], [7.088, 1.371, 23.031], [3.278, 1.371, 24.553], [4.169, 2.839, 18.699], [9.386, 10.49, 18.695], [7.09, 4.871, 23.03], [4.323, 10.188, 18.434], [5.28, 6.448, 20.285], [0.333, 10.177, 20.456], [0.422, 10.119, 22.54], [9.497, 4.898, 20.592], [0.422, 6.62, 22.541], [8.531, 4.872, 24.555], [8.143, 8.633, 19.163], [7.086, 8.371, 23.033], [1.84, 4.868, 23.024], [6.782, 1.325, 20.986], [1.396, 8.587, 15.358], [2.872, 1.443, 19.043], [2.294, 8.484, 17.036], [4.422, 10.119, 24.13], [4.946, 0.764, 15.961], [2.462, 10.218, 14.63], [2.262, 1.566, 16.877], [8.029, 4.73, 19.198], [1.839, 1.37, 23.023], [9.675, 6.62, 24.127], [6.828, 8.384, 20.775], [5.72, 4.869, 24.5], [6.838, 10.395, 18.918], [4.423, 6.618, 24.13], [5.674, 3.119, 22.545], [0.296, 3.22, 20.487], [4.184, 8.38, 20.42], [6.866, 3.024, 19.026], [3.277, 8.37, 24.552], [1.433, 4.912, 20.943], [0.47, 1.371, 24.495], [9.375, 3.045, 18.901], [9.21, 8.544, 17.279], [1.623, 1.443, 20.831], [5.254, 3.127, 20.325], [2.95, 10.12, 22.74], [8.199, 10.121, 22.743], [5.718, 8.37, 24.505], [5.149, 5.814, 10.694], [9.598, 1.366, 20.85], [5.694, 9.847, 17.105], [3.248, 1.191, 15.387], [1.297, 6.877, 18.838], [3.835, 5.324, 12.85], [2.631, 8.186, 18.96], [9.135, 6.666, 16.682], [9.538, 4.851, 17.172], [5.036, 8.494, 16.053], [6.528, 8.193, 17.948], [4.247, 1.234, 20.62], [8.328, 1.06, 12.208], [10.471, 7.055, 15.47], [9.624, 8.491, 20.528], [4.551, 5.438, 15.719], [1.766, 10.051, 19.026], [7.04, 3.557, 12.195], [2.233, 7.485, 13.862], [4.277, 4.866, 20.623], [3.137, 4.618, 14.721], [7.47, 10.492, 16.287], [9.273, 10.461, 16.616], [5.519, 6.656, 16.938], [8.82, 6.669, 18.827], [1.596, 8.33, 20.879], [1.939, 6.732, 12.228]]}, "structure_after_r2SCAN": {"cell_angstrom": [10.5, 10.5, 30.0], "elements": "O O O Si O Si Si Si Si O O O Si O O Si O O Si O Si O O Si O Si O Si O Si O O O O O Si O O Si O Si O O O O O O Si O O O O O O O Si O Si Si Si Si O Si O O O O O Si O O O O Hf O Hf Hf O O O O O O O O O Hf Hf O O O Hf O Hf O O O O Hf O Hf O O O Hf O Hf Hf O O O O Hf Hf Hf O Hf Hf O Hf O O O Hf Hf Hf O O O Hf O Hf O O O O O O O O Hf O O O O O Nb Nb O O Nb Nb O O O O O O O O O O O O Sn O Nb Sn O O Nb", "tags": "101001111001011111000011000010001111110101010010000100011110101101010100221221221222211121211122222122112111212212211112111122121221112121111222111111111111111111111111111", "positions_angstrom": [[2.718, 5.325, 10.429], [8.64, 5.703, 7.724], [2.36, 9.802, 9.31], [5.654, 4.928, 6.914], [6.681, 10.021, 9.024], [6.021, 0.96, 9.275], [0.424, 3.973, 12.06], [4.065, 4.848, 11.296], [1.538, 4.78, 9.424], [6.353, 4.644, 8.361], [8.553, 8.902, 7.606], [0.858, 2.484, 12.453], [1.719, 0.686, 8.705], [1.6, 4.627, 15.681], [7.821, 6.255, 12.086], [9.201, 10.285, 11.638], [4.614, 0.842, 10.071], [0.286, 10.506, 11.954], [2.967, 1.622, 6.136], [2.766, 3.223, 5.825], [8.082, 9.222, 9.103], [2.188, 3.916, 8.194], [7.875, 7.836, 9.94], [1.344, 1.194, 11.63], [8.873, 7.211, 5.577], [7.969, 4.474, 8.571], [9.904, 9.843, 5.565], [2.728, 4.519, 6.779], [1.326, 5.074, 12.795], [0.227, 0.651, 6.106], [0.451, 7.987, 6.947], [4.494, 1.259, 5.643], [9.423, 4.254, 12.492], [9.089, 10.138, 10.005], [8.317, 4.572, 10.113], [3.251, 8.488, 9.321], [1.308, 1.507, 10.016], [6.04, 8.117, 11.718], [8.563, 2.838, 6.183], [2.921, 0.998, 11.971], [8.208, 5.837, 6.153], [6.97, 1.91, 10.175], [2.876, 1.287, 7.73], [5.613, 1.429, 12.381], [8.455, 3.114, 7.797], [5.592, 3.574, 6.049], [6.299, 6.064, 18.37], [9.53, 8.482, 6.393], [0.432, 0.506, 7.722], [6.58, 5.996, 6.106], [1.726, 0.815, 5.444], [3.344, 7.854, 10.928], [4.114, 5.325, 7.04], [0.811, 6.047, 8.733], [7.326, 1.817, 5.768], [7.646, 7.767, 11.564], [9.889, 2.136, 16.293], [4.295, 1.654, 11.451], [5.006, 7.469, 10.686], [1.43, 6.865, 7.481], [7.042, 1.986, 11.81], [1.761, 5.754, 6.33], [8.108, 4.712, 11.713], [0.524, 4.061, 10.422], [8.563, 4.352, 5.498], [4.192, 3.261, 11.104], [5.712, 1.647, 7.882], [4.874, 8.26, 9.253], [5.797, 2.002, 6.311], [8.54, 8.924, 12.261], [2.737, 7.598, 8.111], [9.898, 2.016, 5.802], [8.244, 3.538, 22.548], [9.718, 10.537, 23.932], [10.376, 10.188, 15.05], [9.72, 3.537, 23.932], [1.881, 8.786, 22.829], [4.109, 7.365, 18.256], [0.514, 5.285, 24.3], [2.994, 7.036, 22.544], [0.567, 7.503, 11.417], [5.715, 7.038, 22.351], [8.573, 1.788, 24.361], [3.322, 5.287, 24.359], [8.242, 7.04, 22.548], [7.462, 6.906, 15.79], [8.168, 1.897, 19.303], [0.378, 3.711, 16.975], [0.513, 8.787, 24.303], [3.465, 3.006, 14.119], [5.714, 10.537, 22.351], [5.422, 10.47, 20.252], [6.903, 5.374, 20.672], [0.232, 6.977, 20.291], [0.468, 3.536, 22.344], [5.762, 1.786, 24.308], [2.996, 3.537, 22.544], [8.574, 8.789, 24.361], [4.468, 3.536, 23.934], [1.47, 3.39, 18.588], [7.131, 1.788, 22.836], [3.321, 1.788, 24.358], [4.222, 3.25, 18.512], [9.454, 10.882, 18.482], [7.133, 5.288, 22.834], [4.39, 10.602, 18.236], [5.319, 6.857, 20.117], [0.381, 10.598, 20.269], [0.465, 10.536, 22.345], [9.534, 5.308, 20.395], [0.466, 7.037, 22.346], [8.574, 5.29, 24.36], [8.205, 9.024, 18.979], [7.129, 8.788, 22.838], [1.883, 5.285, 22.829], [6.834, 1.725, 20.767], [1.44, 8.899, 15.191], [2.931, 1.851, 18.866], [2.295, 8.885, 16.868], [4.465, 10.536, 23.935], [4.975, 1.1, 15.733], [2.504, 10.482, 14.407], [2.317, 1.858, 16.704], [8.064, 5.137, 19.011], [1.882, 1.787, 22.828], [9.718, 7.037, 23.932], [6.877, 8.804, 20.57], [5.763, 5.286, 24.305], [6.899, 10.794, 18.695], [4.466, 7.036, 23.935], [5.717, 3.536, 22.35], [0.353, 3.638, 20.299], [4.226, 8.796, 20.236], [6.921, 3.43, 18.835], [3.32, 8.787, 24.357], [1.476, 5.32, 20.731], [0.513, 1.788, 24.3], [9.433, 3.463, 18.698], [9.21, 8.936, 17.06], [1.663, 1.86, 20.631], [5.308, 3.541, 20.141], [2.993, 10.537, 22.545], [8.242, 10.538, 22.548], [5.761, 8.787, 24.31], [5.181, 5.853, 10.62], [9.635, 1.772, 20.636], [5.774, 10.238, 16.932], [3.262, 1.457, 15.209], [1.35, 7.26, 18.657], [3.832, 5.481, 12.754], [2.667, 8.587, 18.813], [9.141, 7.046, 16.482], [9.525, 5.22, 16.923], [5.098, 8.868, 15.876], [6.554, 8.593, 17.788], [4.293, 1.637, 20.434], [8.332, 1.071, 12.19], [10.476, 7.422, 15.259], [9.679, 8.899, 20.33], [4.717, 5.781, 15.523], [1.829, 10.454, 18.858], [7.046, 3.573, 12.177], [2.294, 7.637, 13.784], [4.326, 5.277, 20.442], [3.251, 4.879, 14.716], [7.522, 10.88, 16.056], [9.323, 10.834, 16.412], [5.562, 7.066, 16.782], [8.882, 7.065, 18.596], [1.652, 8.731, 20.675], [1.942, 6.826, 12.205]]}, "run_times": ["melt and quench of 2 cells with the learned potential PET-MAD, 64 runs (171 atoms): 3,361 to 6,929 s each on 4 vCPUs (AMD EPYC, Intel Xeon).", "r²SCAN relaxation, 128 runs (171 atoms): 155 to 892 s each on 16 vCPUs (AMD EPYC, Intel Xeon).", "HSE06 single point, 4 runs (171 atoms): 633 to 824 s each on 16 vCPUs (AMD EPYC, Intel Xeon)."]}